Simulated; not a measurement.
{"formula": "KTl2InCl6", "space_group": "R-3", "property": "effective masses", "method": {"name": "r²SCAN+rVV10 without spin–orbit coupling or phonons, as the bare bands' conductivity masses, averaged over each edge's carriers at 300 K", "program": "The DFT code and BoltzTraP2 26.3.1", "known_error": "In our tests against HSE06 with spin–orbit coupling, r²SCAN's mean masses were 8% off for the electrons of 12 semiconductors and 13% off for the holes of nine, which were mostly too light."}, "notes": ["A carrier's mass is the harmonic mean over directions.", "The distance to the next band is the least at one k-point, among the states within 0.1 eV of the edge.", "Coordinates of k are in the reciprocal axes of the conventional cell.", "The remaining notes are on the crystal's structure and ground state.", "Without spin–orbit coupling, the gap in r²SCAN+rVV10 of a halide of Tl or Pb is typically about 10% too narrow."], "values": {"electron_mass_mₑ": 2.6, "electron_masses_by_direction_mₑ": {"in the ab plane": 4.4, "along c": 1.4}, "electron_density_of_states_mass_mₑ": 2.7, "effective_density_of_conduction_states_at_300_K_per_cm3": 1.1e+20, "conduction_bottom_at": "Γ", "distance_to_the_next_conduction_band_eV": 1.07, "hole_mass_mₑ": 2.6, "hole_masses_by_direction_mₑ": {"in the ab plane": 2.4, "along c": 3.4}, "hole_density_of_states_mass_mₑ": 2.5, "effective_density_of_valence_states_at_300_K_per_cm3": 9.8e+19, "valence_top_at": "zone-boundary point k = (0, 0, 1.5)", "distance_to_the_next_valence_band_eV": 0.1}, "structure": {"cell": {"a": 7.842, "c": 16.782}, "sites": [["K", "3a", 0, 0, 0], ["Tl", "6c", 0, 0, 0.2615], ["In", "3b", 0, 0, 0.5], ["Cl", "18f", 0.048, 0.2824, 0.5872]], "relaxed_in": "r²SCAN+rVV10", "starting_structure": "a calculated one from the Alexandria database"}, "ground_state": {"method": "r²SCAN+rVV10", "program": "dft", "energy_above_hull_meV_per_atom": 30, "magnetic_order": "none"}, "notes_on_the_results": {"notes": ["The remaining notes are on the crystal's structure and ground state.", "The crystal's relaxation began in space group R3 with 10 atoms in the primitive cell, and ended within 0.03 Å of the higher symmetry of space group R-3."]}, "run_times": {"this_property": ["r²SCAN+rVV10 single point with band energies (10 atoms, 50 k-points, bands at 30 k-points): 22 s on 4 vCPUs (Intel Xeon).", "r²SCAN+rVV10 single point with band energies, 4 runs (10 atoms, 50 k-points): from 16 s (bands at 98 k-points) to 54 s (bands at 229 k-points) on 16 vCPUs (Intel Xeon), summing to 2.5 min.", "BoltzTraP2, band interpolation and Boltzmann transport (10 atoms, 3 bands, 317 irreducible k-points): 3 s on 4 vCPUs (Intel Xeon).", "Together these used 41 vCPU-minutes."]}}